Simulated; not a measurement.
{"subject": "A step of wet etching: the Si–Si bond of Si(OH)–Si at a corner of a ten-atom cage cut from silicon and capped with H, as on a (111) face, attacked in water by ClO⁻, as an oxidant, with 3 further water molecules", "context": "The cluster is a free molecule that stands for one site of silicon, with no lattice to hold it. The etchant is met in alkaline hypochlorite. Clusters and etchants are crossed systematically, so this needn't be a workable etch, and one step's rate isn't a film's etch rate.", "cluster_smiles": "O[Si:1]12[SiH2][SiH]3[SiH2][SiH]([SiH2][SiH]([SiH2]3)[SiH2:2]1)[SiH2]2", "etchant_smiles": "[O-:3][Cl:4]", "numbered_atoms": "1 is the centre, 2 leaves it, and 3 or an atom like it attacks, and parts from 4. Protons on N, O, S and halogens are free to move, so the names are of the starting forms.", "total_charge": -1, "method": {"search": "A learned potential (OrbMol-v2), with a correction for the solvent that we fitted to DFT, searched at random for the complexes, intermediates and saddles, with protons passing directly or by way of the other molecules. It kept only paths on which the named etchant breaks the named bond, though a water may bind the centre too, and which leave the cluster's other bonds whole. So an attack by another of the molecules, on another bond or on a capping group may be faster. Most of that search ran on a quicker network that we taught to copy the potential, which then refined the lowest. All structures are closed shells, so no path by way of radicals, or of the solid's own electrons and holes, was searched.", "structures_and_vibrations": "B3LYP-D4 in PySCF, in a C-PCM continuum of water with SMD's radii (but at least 2 Å for metals), then converged the lowest candidates, followed each saddle downhill to both its ends by relaxations in short steps, and gave the vibrations, by differences of its forces. Its basis is def2-SVP on H to F, and def2-TZVP on heavier atoms without the main groups' f functions, with diffuse functions on N, chalcogens and halogens. Every structure, vibration and energy here is from DFT or beyond. ", "energies": "Final energies are single points by PySCF, in the def2-TZVPD basis with density fitting, in SMD's continuum of water at 25 °C, with SMD18's radii for Br and I and at least 2 Å for each metal. Elements past Kr have def2's scalar-relativistic core potentials, and there is no other relativity, no spin–orbit coupling and no counterpoise correction. The second continuum is C-PCM, with 1.2 times the van der Waals radii (1.32 Å for H, and at least 2.4 Å for metals) and no surface tensions. The values in a vacuum are on the same structures. There most ions with two or more negative charges don't bind their last electrons, which only the basis holds in. CCSD(T) is a composite estimate of its basis limit in a vacuum, with ωB97M-V's solvation energy added: Hartree–Fock in quadruple zeta, MP2's correlation extrapolated from triple and quadruple zeta (both by PySCF), and Psi4's DLPNO-CCSD(T) less its local MP2 in triple zeta, with its normal cut-offs, but for a tight one on pairs and looser ones on triples. The bases are jun-cc-pV(n+d)Z for H, B to F and Al to Cl, cc-pwCVnZ for the d block, and aug-cc-pwCVnZ less its highest diffuse shell for the heavier p block, with core potentials from Cu on. The d block's outer cores and the heavier p block's d shells are correlated, and other cores are frozen. On 14 small reactions of ours, the local approximation was 0.014 eV (0.6% of their mean size) from canonical CCSD(T) on average, and at most 0.04 eV (3%), and bound every complex a little too weakly.", "charges_and_bond_orders": "Charges, Wiberg's bond orders (both in intrinsic atomic orbitals) and frontier levels are ωB97M-V's in SMD. Atoms are numbered by their lines in that point's own structure, and angles are in degrees.", "free_energies": "A free energy adds to each method's energy the zero-point and thermal terms of a rigid rotor and harmonic oscillator, with Grimme's free-rotor entropy for soft modes, at 1 mol/L. Each state is the lowest arrangement that was found for it, with no symmetry number or entropy of conformers, so values are for one bond. Changes of conformer and of hydrogen bonds, the moves of protons away from an intermediate's centre or within the reactants' and products' complexes, and a metal's uptake of water are all taken to be fast.", "barriers_and_rates": "The barrier is the largest rise in free energy along the path, from the separate reactants, their complex, or any intermediate that is reached before that rise's top. B3LYP-D4, with estimated thermal terms, judges which minima off the path are so reached. But where such a minimum seemed deep enough to raise the barrier, and its way in lay within about 30 kJ/mol of that top, ωB97M-V at 25 °C settles it for all methods. Every method's barrier is along the path that is lowest by ωB97M-V, which needn't be its own lowest. Rates are Eyring's, with no tunnelling or recrossing. The continuum is that of pure water at 25 °C at every temperature, which is a rough stand-in for a hot or concentrated bath, and its own entropy is counted in the energy. Bringing molecules together costs a gas's entropy here, so a barrier from the separate reactants probably grows too fast with temperature, by roughly 15 kJ/mol in 100 K, and these rates give no reliable activation energy."}, "known_errors": "These calculations missed their check against measurements, in every method. On 31 measured rates of molecules in water, ωB97M-V's barriers are 13 kJ/mol (17%) off on average, which is over a hundredfold in rate. It orders 49 of 53 clearly different pairs of molecules' rates rightly, but its differences are about as far off as the measured ones are large. Against 19 etch rates of Si, Ge and their compounds, each taken as one site's barrier, it's 27 kJ/mol (30%) off, and orders only 16 of 21 clear pairs rightly, so it doesn't predict selectivities. Its 22 activation energies are 30 kJ/mol (51%) too low on average. No molecule tested an oxidation, fluoride's attack on Si, or any bond of Si or Ge but Si–O, and nothing tested HfO₂, ZrO₂, a low-k film or any III–V compound but AlN. For Si–Si and Si–H bonds, ωB97M-V's barriers are 4 kJ/mol (5%) off on average against five etch rates of silicon, in baths with no oxidant. The products' complex is the lowest oxidised form that was found, which may lie further steps beyond the last saddle. The search sought only the transfer of the oxidant's O, and not of its Cl, which may be much faster. In our own tests, three new searches in place of the one, with an earlier and less thorough way of following them up, moved 102 barriers by 4 kJ/mol (6%) on average, 13 of them by over 10, and by at most 26. Converging and vibrating the structures again in a triple-zeta basis on every atom moved 21 smaller cases' barriers by 1.2 kJ/mol (1.4%) on average, and by at most 4. The forces leave out the grid's response. Adding it, on a finer grid, moved 34 structures' free energies by 0.3 kJ/mol on average (0.4% of a typical barrier), and by at most 3.", "separate_reactants": {"about": "The zero of every level is the cluster alone at 1 mol/L, and the etchant together with its waters at 1 mol/L, each in the continuum.", "cluster": {"centre": "Si2", "centre's_charge": 0.55, "centre's_neighbours": [{"atoms": "Si2–Si10", "group": "SiH₂(Si), which leaves", "length_ang": 2.346, "bond_order": 0.97, "charge": 0.21}, {"atoms": "Si2–O1", "group": "OH", "length_ang": 1.681, "bond_order": 0.74, "charge": -0.9, "hydrogen_bonds_accepted": 0, "angle_from_the_leaving_atom": 106}, {"atoms": "Si2–Si3", "group": "SiH₂(Si)", "length_ang": 2.354, "bond_order": 0.95, "charge": 0.19, "angle_from_the_leaving_atom": 109}, {"atoms": "Si2–Si11", "group": "SiH₂(Si)", "length_ang": 2.354, "bond_order": 0.95, "charge": 0.19, "angle_from_the_leaving_atom": 109}], "highest_filled_eV": -9.051, "lowest_empty_eV": 0.163}, "etchant_with_its_waters": {"molecules": "OCl⁻ + 3 H₂O", "highest_filled_eV": -9.177, "imaginary_modes_counted_as_real_per_cm": ["35i"]}}, "mechanism": "oxidation in one step", "lowest_path_found": [{"point": "the reactants' complex", "molecules": "Si₁₀H₁₆O + OCl⁻ + 3 H₂O", "free_energy_at_25_C_kJ_per_mol": {"ωB97M-V": 13.9, "PBE0-D3(BJ)": 9.9, "r²SCAN-D4": 7.7, "LC-ωPBE-D3(BJ)": 15.0, "ωB97M-V in C-PCM": 14.5}, "energy_without_thermal_terms_by_ωB97M-V_kJ_per_mol": -50.2, "centre": "Si2", "centre's_charge": 0.55, "centre's_neighbours": [{"atoms": "Si2–Si10", "group": "SiH₂(Si), which leaves", "length_ang": 2.355, "bond_order": 0.94, "charge": 0.17}, {"atoms": "Si2–O1", "group": "OH", "length_ang": 1.665, "bond_order": 0.77, "charge": -0.91, "hydrogen_bonds_accepted": 1, "angle_from_the_leaving_atom": 111}, {"atoms": "Si2–Si3", "group": "SiH₂(Si)", "length_ang": 2.355, "bond_order": 0.94, "charge": 0.19, "angle_from_the_leaving_atom": 109}, {"atoms": "Si2–Si11", "group": "SiH₂(Si)", "length_ang": 2.349, "bond_order": 0.96, "charge": 0.21, "angle_from_the_leaving_atom": 108}]}, {"point": "saddle 1", "what": "Between the two ends of its descents, Si2–O12 forms, Si10–O12 forms, Si2–Si10 breaks and O12–Cl13 breaks.", "unstable_mode_per_cm": "98i", "that_mode_mostly_changes": ["Si2–O12"], "free_energy_at_25_C_kJ_per_mol": {"ωB97M-V": 36.1, "PBE0-D3(BJ)": 42.7, "r²SCAN-D4": 35.4, "LC-ωPBE-D3(BJ)": 47.5, "ωB97M-V in C-PCM": 35.9}, "energy_without_thermal_terms_by_ωB97M-V_kJ_per_mol": -38.7, "centre": "Si2", "centre's_charge": 0.66, "centre's_neighbours": [{"atoms": "Si2–Si10", "group": "SiH₂(Si), which leaves", "length_ang": 2.358, "bond_order": 0.92, "charge": 0.17}, {"atoms": "Si2–O1", "group": "OH", "length_ang": 1.689, "bond_order": 0.72, "charge": -0.89, "hydrogen_bonds_accepted": 0, "angle_from_the_leaving_atom": 119}, {"atoms": "Si2–Si3", "group": "SiH₂(Si)", "length_ang": 2.353, "bond_order": 0.93, "charge": 0.18, "angle_from_the_leaving_atom": 118}, {"atoms": "Si2–Si11", "group": "SiH₂(Si)", "length_ang": 2.416, "bond_order": 0.85, "charge": 0.12, "angle_from_the_leaving_atom": 98}, {"atoms": "Si2–O12", "group": "O(Cl)", "length_ang": 2.252, "bond_order": 0.2, "charge": -0.72, "hydrogen_bonds_accepted": 2, "angle_from_the_leaving_atom": 81}], "other_changing_bonds": [{"atoms": "Si10–O12", "length_ang": 3.002, "bond_order": 0}]}, {"point": "the products' complex", "molecules": "Si₁₀H₁₆O₂ + Cl⁻ + 3 H₂O", "free_energy_at_25_C_kJ_per_mol": {"ωB97M-V": -462.4, "PBE0-D3(BJ)": -436.9, "r²SCAN-D4": -451.6, "LC-ωPBE-D3(BJ)": -449.2, "ωB97M-V in C-PCM": -471.3}, "energy_without_thermal_terms_by_ωB97M-V_kJ_per_mol": -539.6, "centre": "Si2", "centre's_charge": 1.06, "centre's_neighbours": [{"atoms": "Si2–Si10", "group": "SiH₂(O)(Si), which leaves", "length_ang": 3.152, "bond_order": 0, "charge": 0.85}, {"atoms": "Si2–O1", "group": "OH", "length_ang": 1.648, "bond_order": 0.8, "charge": -0.89, "hydrogen_bonds_accepted": 1}, {"atoms": "Si2–Si3", "group": "SiH₂(Si)", "length_ang": 2.357, "bond_order": 0.93, "charge": 0.16}, {"atoms": "Si2–Si11", "group": "SiH₂(Si)", "length_ang": 2.348, "bond_order": 0.93, "charge": 0.17}, {"atoms": "Si2–O12", "group": "O(Si)", "length_ang": 1.665, "bond_order": 0.69, "charge": -1.0, "hydrogen_bonds_accepted": 1}]}], "barrier": {"at_25_C_kJ_per_mol": {"ωB97M-V": 36.1, "PBE0-D3(BJ)": 42.7, "r²SCAN-D4": 35.4, "LC-ωPBE-D3(BJ)": 47.5, "ωB97M-V in C-PCM": 35.9}, "range_over_the_methods_kJ_per_mol": 12.1, "that_range_as_percent_of_ωB97M-V's_barrier": 34, "by_ωB97M-V_it_runs": "from the separate reactants to saddle 1", "its_parts_by_ωB97M-V_kJ_per_mol": {"energy_in_a_vacuum": -117.0, "the_continuum": 78.3, "zero_point_energy": 12.2, "thermal_enthalpy": -3.0, "minus_T_times_entropy": 65.6}, "the_same_rise_by_the_structures'_B3LYP-D4_kJ_per_mol": 51.9}, "rates": [{"celsius": 25, "barrier_by_ωB97M-V_kJ_per_mol": 36.1, "log10_of_the_rate_per_second_with_1_mol_per_L_of_etchant": {"ωB97M-V": 6.5, "PBE0-D3(BJ)": 5.3, "r²SCAN-D4": 6.6, "LC-ωPBE-D3(BJ)": 4.5, "ωB97M-V in C-PCM": 6.5}, "log10_of_the_dilute_rate_constant_from_the_separate_reactants_by_ωB97M-V_L_per_mol_s": 6.5}, {"celsius": 80, "barrier_by_ωB97M-V_kJ_per_mol": 47.8, "log10_of_the_rate_per_second_with_1_mol_per_L_of_etchant": {"ωB97M-V": 5.8, "PBE0-D3(BJ)": 4.8, "r²SCAN-D4": 5.9, "LC-ωPBE-D3(BJ)": 4.1, "ωB97M-V in C-PCM": 5.8}}], "another_path": {"mechanism": "oxidation in several steps", "points": ["the reactants' complex", {"point": "saddle 2", "what": "Between the two ends of its descents, Si10–O12 forms.", "unstable_mode_per_cm": "102i", "that_mode_mostly_changes": ["Si10–O12"], "free_energy_at_25_C_kJ_per_mol": {"ωB97M-V": 44.0, "PBE0-D3(BJ)": 45.4, "r²SCAN-D4": 39.5, "LC-ωPBE-D3(BJ)": 53.6, "ωB97M-V in C-PCM": 38.3}, "energy_without_thermal_terms_by_ωB97M-V_kJ_per_mol": -32.5, "centre": "Si2", "centre's_charge": 0.51, "centre's_neighbours": [{"atoms": "Si2–Si10", "group": "SiH₂(O)(Si), which leaves", "length_ang": 2.359, "bond_order": 0.93, "charge": 0.34}, {"atoms": "Si2–O1", "group": "OH", "length_ang": 1.682, "bond_order": 0.73, "charge": -0.88, "hydrogen_bonds_accepted": 1, "angle_from_the_leaving_atom": 117}, {"atoms": "Si2–Si3", "group": "SiH₂(Si)", "length_ang": 2.36, "bond_order": 0.95, "charge": 0.19, "angle_from_the_leaving_atom": 109}, {"atoms": "Si2–Si11", "group": "SiH₂(Si)", "length_ang": 2.353, "bond_order": 0.97, "charge": 0.2, "angle_from_the_leaving_atom": 110}], "other_changing_bonds": [{"atoms": "Si10–O12", "length_ang": 2.28, "bond_order": 0.18}]}, {"point": "intermediate 1", "what": "an intermediate with the bond whole", "molecules": "Si₁₀H₁₆O₂Cl⁻ + 3 H₂O", "free_energy_at_25_C_kJ_per_mol": {"ωB97M-V": 34.0, "PBE0-D3(BJ)": 35.6, "r²SCAN-D4": 25.9, "LC-ωPBE-D3(BJ)": 50.1, "ωB97M-V in C-PCM": 27.7}, "energy_without_thermal_terms_by_ωB97M-V_kJ_per_mol": -41.2, "centre": "Si2", "centre's_charge": 0.48, "centre's_neighbours": [{"atoms": "Si2–Si10", "group": "SiH₂(O)(Si), which leaves", "length_ang": 2.368, "bond_order": 0.89, "charge": 0.46}, {"atoms": "Si2–O1", "group": "OH", "length_ang": 1.691, "bond_order": 0.71, "charge": -0.88, "hydrogen_bonds_accepted": 1, "angle_from_the_leaving_atom": 118}, {"atoms": "Si2–Si3", "group": "SiH₂(Si)", "length_ang": 2.362, "bond_order": 0.95, "charge": 0.18, "angle_from_the_leaving_atom": 109}, {"atoms": "Si2–Si11", "group": "SiH₂(Si)", "length_ang": 2.355, "bond_order": 0.97, "charge": 0.2, "angle_from_the_leaving_atom": 111}]}, {"point": "saddle 3", "what": "Between the two ends of its descents, Si2–O12 forms, Si2–Si10 breaks and O12–Cl13 breaks.", "unstable_mode_per_cm": "298i", "that_mode_mostly_changes": ["O12–Cl13", "Si2–O12", "Si10–O12"], "free_energy_at_25_C_kJ_per_mol": {"ωB97M-V": 54.7, "PBE0-D3(BJ)": 45.9, "r²SCAN-D4": 19.2, "LC-ωPBE-D3(BJ)": 83.7, "ωB97M-V in C-PCM": 49.5}, "energy_without_thermal_terms_by_ωB97M-V_kJ_per_mol": -18.5, "centre": "Si2", "centre's_charge": 0.49, "centre's_neighbours": [{"atoms": "Si2–Si10", "group": "SiH₂(O)(Si), which leaves", "length_ang": 2.429, "bond_order": 0.77, "charge": 0.53}, {"atoms": "Si2–O1", "group": "OH", "length_ang": 1.682, "bond_order": 0.72, "charge": -0.9, "hydrogen_bonds_accepted": 1, "angle_from_the_leaving_atom": 122}, {"atoms": "Si2–Si3", "group": "SiH₂(Si)", "length_ang": 2.363, "bond_order": 0.95, "charge": 0.18, "angle_from_the_leaving_atom": 108}, {"atoms": "Si2–Si11", "group": "SiH₂(Si)", "length_ang": 2.36, "bond_order": 0.96, "charge": 0.2, "angle_from_the_leaving_atom": 108}, {"atoms": "Si2–O12", "group": "O(Cl)(Si)", "length_ang": 2.759, "bond_order": 0.09, "charge": -0.69, "hydrogen_bonds_accepted": 2, "angle_from_the_leaving_atom": 40}], "other_changing_bonds": [{"atoms": "Si10–O12", "length_ang": 1.794, "bond_order": 0.45}, {"atoms": "O12–Cl13", "length_ang": 1.864, "bond_order": 0.84}]}, "the products' complex"], "barrier_at_25_C_kJ_per_mol": {"ωB97M-V": 54.7, "PBE0-D3(BJ)": 45.9, "r²SCAN-D4": 39.5, "LC-ωPBE-D3(BJ)": 83.7, "ωB97M-V in C-PCM": 49.5}}, "net_reaction": {"about": "That bond's reaction with the neutral reagent, between separate molecules in the continuum with no explicit water, each at 1 mol/L but for water, which is pure. The path's own products may differ from these, as by taking up water. Against eight measured equilibria, ωB97M-V's net reactions are 28 kJ/mol (109%) too favourable for the four in which HF replaces a borate's OH, and 6 (47%) off on average for the rest.", "smiles": "OCl + O[Si]12[SiH2][SiH]3[SiH2][SiH]([SiH2][SiH]([SiH2]3)[SiH2]1)[SiH2]2 >> Cl + O[Si]12O[SiH2][SiH]3[SiH2][SiH]([SiH2][SiH]([SiH2]3)[SiH2]1)[SiH2]2", "free_energy_at_25_C_kJ_per_mol": {"ωB97M-V": -414.4, "PBE0-D3(BJ)": -389.1, "r²SCAN-D4": -406.1, "LC-ωPBE-D3(BJ)": -407.3, "CCSD(T)": -414.2, "ωB97M-V in C-PCM": -419.6}, "energy_without_thermal_terms_by_ωB97M-V_kJ_per_mol": -418.8}, "other_saddles_or_held_points": {"about": "These are the structures' own B3LYP-D4 energies, with no thermal terms, above the reactants' complex. None is on the paths above.", "list": [{"between": ["the products' complex", "an adduct"], "is_a_saddle": true, "energy_kJ_per_mol": 27.6, "changing_bonds_ang": ["Si–Si 2.41", "Si–O 1.85", "Si–O 2.75", "O–Cl 1.82"]}, {"between": ["the reactants' complex", "an adduct"], "is_a_saddle": true, "energy_kJ_per_mol": 32.9, "changing_bonds_ang": ["Si–O 2.36"]}]}, "starts_in_the_search": 9033, "series": ["A bond at a corner of a ten-atom cage cut from silicon and capped with H, as on a (111) face, in which what changes is the centre's groups", "Si–Si bonds of a centre with OH in cages cut from silicon, in which what changes is the site", "M(OH)–M′ in a ten-atom cage, as on a (111) face, in which what changes is the elements", "Si(OH)–Si at a corner of a ten-atom cage cut from silicon and capped with H, as on a (111) face with each etchant"], "structures_ang": {"the separate cluster": ["O -0.204 -1.137 -3.693", "Si -0.153 -0.662 -2.081", "Si -1.852 0.890 -1.586", "Si -1.662 1.619 0.638", "Si -1.861 -0.221 2.080", "Si -0.174 -1.782 1.607", "Si 1.921 -0.771 1.915", "Si 2.133 1.068 0.473", "Si 0.438 2.621 0.945", "Si 1.940 0.347 -1.755", "Si -0.368 -2.497 -0.622", "H -1.012 -1.572 -4.009", "H -1.753 2.056 -2.509", "H -3.186 0.258 -1.796", "H -2.740 2.609 0.932", "H -3.199 -0.854 1.909", "H -1.745 0.231 3.494", "H -0.305 -2.957 2.518", "H 2.060 -0.318 3.327", "H 3.004 -1.756 1.640", "H 3.468 1.706 0.664", "H 0.571 3.803 0.047", "H 0.571 3.095 2.350", "H 3.023 -0.627 -2.067", "H 2.088 1.509 -2.676", "H 0.688 -3.506 -0.920", "H -1.691 -3.151 -0.827"], "the reactants' complex": ["O 1.740 1.961 0.042", "Si 0.944 0.506 0.193", "Si 0.235 0.127 2.407", "Si -0.827 -1.959 2.596", "Si 0.672 -3.650 1.969", "Si 1.376 -3.302 -0.242", "Si -0.497 -3.362 -1.655", "Si -2.002 -1.667 -1.047", "Si -2.690 -2.008 1.170", "Si -0.925 0.411 -1.236", "Si 2.429 -1.210 -0.414", "O 0.195 3.991 -0.040", "Cl 1.023 5.377 0.496", "O 0.067 4.057 -2.699", "O -1.989 3.612 1.457", "O 2.437 2.536 -2.655", "H 1.144 2.799 0.052", "H -0.713 1.196 2.835", "H 1.405 0.178 3.329", "H -1.267 -2.174 4.006", "H 1.849 -3.647 2.883", "H 0.011 -4.980 2.081", "H 2.337 -4.374 -0.637", "H -0.070 -3.174 -3.070", "H -1.160 -4.692 -1.551", "H -3.189 -1.706 -1.950", "H -3.380 -3.323 1.287", "H -3.658 -0.948 1.569", "H -1.884 1.502 -0.907", "H -0.488 0.608 -2.647", "H 3.627 -1.183 0.473", "H 2.898 -1.001 -1.813", "H -0.708 3.537 -2.960", "H 0.054 4.057 -1.698", "H -1.165 3.748 0.911", "H -1.802 2.822 1.985", "H 2.351 2.274 -1.716", "H 1.620 3.062 -2.804"], "saddle 1": ["O 1.491 2.157 -1.955", "Si 0.775 1.185 -0.774", "Si -0.582 2.158 0.883", "Si -0.795 0.755 2.761", "Si 1.245 0.652 3.911", "Si 2.866 -0.191 2.445", "Si 2.271 -2.403 1.954", "Si 0.248 -2.362 0.772", "Si -1.421 -1.410 2.116", "Si 0.494 -1.117 -1.207", "Si 2.850 1.062 0.457", "O -1.026 1.305 -2.122", "Cl -1.617 2.857 -2.564", "O -3.293 0.055 -1.379", "O -0.916 0.190 -4.595", "O -3.402 -1.027 -3.982", "H 0.909 2.380 -2.698", "H -1.957 2.521 0.448", "H 0.064 3.418 1.360", "H -1.848 1.316 3.659", "H 1.121 -0.213 5.119", "H 1.621 2.018 4.374", "H 4.207 -0.163 3.103", "H 2.128 -3.208 3.200", "H 3.320 -3.053 1.117", "H -0.153 -3.754 0.407", "H -2.704 -1.363 1.355", "H -1.653 -2.257 3.320", "H -0.643 -1.480 -2.094", "H 1.734 -1.591 -1.892", "H 3.313 2.438 0.825", "H 3.939 0.498 -0.401", "H -2.427 0.503 -1.576", "H -3.091 -0.600 -0.695", "H -0.198 -0.458 -4.632", "H -0.877 0.568 -3.676", "H -3.446 -0.718 -3.050", "H -2.543 -0.669 -4.295"], "the products' complex": ["O 0.313 -1.169 2.530", "Si -0.159 -0.306 1.208", "Si -2.486 -0.608 0.983", "Si -3.407 0.666 -0.765", "Si -2.671 2.891 -0.644", "Si -0.326 2.959 -0.697", "Si 0.495 1.910 -2.638", "Si -0.465 -0.188 -3.101", "Si -2.799 -0.139 -2.883", "Si 0.387 -1.728 -1.552", "Si 0.450 1.960 1.282", "O 0.634 -0.900 -0.129", "Cl 4.446 -2.597 2.176", "O 2.623 -0.555 3.652", "O 3.511 -0.418 0.063", "O 1.477 -3.714 1.795", "H 1.172 -0.922 2.989", "H -3.111 -0.161 2.259", "H -2.809 -2.050 0.792", "H -4.894 0.625 -0.643", "H -3.153 3.532 0.611", "H -3.238 3.651 -1.794", "H 0.121 4.382 -0.738", "H 1.973 1.757 -2.534", "H 0.218 2.817 -3.788", "H -0.096 -0.606 -4.484", "H -3.335 -1.513 -3.093", "H -3.398 0.750 -3.918", "H 1.697 -2.283 -1.968", "H -0.557 -2.849 -1.302", "H 1.925 2.106 1.405", "H -0.190 2.637 2.444", "H 3.260 -1.201 3.257", "H 2.644 -0.730 4.606", "H 3.820 -1.105 0.694", "H 2.550 -0.562 0.003", "H 2.411 -3.423 1.879", "H 0.969 -2.916 2.040"], "saddle 2": ["O -1.841 -0.683 1.687", "Si -0.671 -0.047 0.660", "Si -0.702 2.292 0.975", "Si 1.174 3.378 0.081", "Si 3.110 2.461 1.037", "Si 3.222 0.163 0.575", "Si 3.132 -0.178 -1.741", "Si 1.071 0.625 -2.520", "Si 1.153 2.950 -2.221", "Si -0.875 -0.525 -1.641", "Si 1.352 -0.905 1.501", "O -2.735 -1.717 -1.074", "Cl -3.546 -2.285 -2.459", "O -4.308 -0.535 0.638", "O -1.650 -3.165 2.800", "O -1.734 -3.987 0.076", "H -2.794 -0.574 1.422", "H -0.783 2.544 2.443", "H -1.939 2.864 0.368", "H 1.110 4.839 0.378", "H 4.316 3.141 0.485", "H 3.108 2.685 2.511", "H 4.466 -0.407 1.171", "H 3.269 -1.639 -2.012", "H 4.289 0.498 -2.397", "H 1.070 0.396 -4.003", "H -0.047 3.607 -2.817", "H 2.351 3.559 -2.868", "H -1.877 0.228 -2.440", "H -0.487 -1.858 -2.170", "H 1.344 -0.729 2.982", "H 1.430 -2.370 1.234", "H -3.832 -1.032 -0.097", "H -4.913 -1.178 1.037", "H -1.697 -2.233 2.475", "H -0.779 -3.241 3.217", "H -1.668 -3.786 1.033", "H -2.093 -3.156 -0.325"], "intermediate 1": ["O -1.830 -0.703 1.747", "Si -0.700 -0.114 0.634", "Si -0.727 2.232 0.907", "Si 1.179 3.329 0.099", "Si 3.077 2.387 1.107", "Si 3.217 0.102 0.590", "Si 3.131 -0.203 -1.729", "Si 1.031 0.567 -2.441", "Si 1.197 2.895 -2.200", "Si -1.020 -0.643 -1.652", "Si 1.330 -0.996 1.438", "O -2.593 -1.626 -1.132", "Cl -3.496 -2.323 -2.433", "O -1.838 -4.009 0.202", "O -1.658 -3.166 2.893", "O -4.311 -0.579 0.677", "H -2.783 -0.587 1.501", "H -0.887 2.491 2.369", "H -1.938 2.795 0.240", "H 1.111 4.786 0.420", "H 4.303 3.084 0.623", "H 3.019 2.573 2.585", "H 4.449 -0.475 1.206", "H 3.300 -1.661 -2.007", "H 4.282 0.490 -2.380", "H 1.025 0.334 -3.928", "H 0.026 3.592 -2.810", "H 2.418 3.480 -2.830", "H -1.840 0.233 -2.538", "H -0.468 -1.873 -2.292", "H 1.293 -0.890 2.926", "H 1.408 -2.449 1.111", "H -1.744 -3.794 1.155", "H -2.091 -3.158 -0.216", "H -1.692 -2.236 2.559", "H -0.777 -3.259 3.285", "H -4.594 0.310 0.413", "H -3.809 -0.934 -0.099"], "saddle 3": ["O -1.465 -1.378 1.833", "Si -0.467 -0.642 0.696", "Si -0.714 1.686 1.020", "Si 1.148 2.938 0.348", "Si 3.067 2.111 1.416", "Si 3.462 -0.116 0.795", "Si 3.517 -0.318 -1.532", "Si 1.362 0.253 -2.264", "Si 1.283 2.578 -1.959", "Si -0.680 -1.088 -1.682", "Si 1.635 -1.449 1.404", "O -2.162 -1.900 -1.080", "Cl -3.226 -2.834 -2.293", "O -4.116 0.013 -0.479", "O -3.898 -0.284 2.210", "O -1.851 -3.969 0.885", "H -2.366 -0.985 1.991", "H -0.995 1.897 2.471", "H -1.915 2.164 0.275", "H 0.959 4.377 0.702", "H 4.245 2.947 1.045", "H 2.908 2.208 2.895", "H 4.704 -0.613 1.460", "H 3.858 -1.731 -1.871", "H 4.583 0.541 -2.127", "H 1.376 0.049 -3.754", "H 0.068 3.170 -2.593", "H 2.463 3.286 -2.537", "H -1.393 -0.227 -2.679", "H -0.053 -2.288 -2.312", "H 1.553 -1.582 2.888", "H 1.844 -2.822 0.860", "H -3.736 0.866 -0.739", "H -3.424 -0.650 -0.711", "H -3.813 0.580 2.640", "H -4.069 -0.084 1.253", "H -1.708 -3.206 1.484", "H -1.986 -3.498 0.040"]}, "run_times": ["search by a learned potential (OrbMol-v2) plus a model of solvation (38 atoms): 806 s on 32 vCPUs (AMD EPYC).", "convergence of saddles, with the descents to their ends, by B3LYP-D4 in C-PCM water, in PySCF, 5 runs (38 atoms): 1,369 to 5,078 s each on 32 vCPUs (AMD EPYC, Intel Xeon).", "relaxation of the lowest candidates by B3LYP-D4 in C-PCM water, in PySCF, 3 runs (38 atoms): 1,450 to 1,845 s each on 32 vCPUs (AMD EPYC).", "vibrations by B3LYP-D4 in C-PCM water, in PySCF, 16 runs (27 to 38 atoms): 783 to 2,648 s each on 32 vCPUs (AMD EPYC, Intel Xeon).", "def2-TZVPD single points in PySCF, in four functionals in SMD water, and in ωB97M-V also in C-PCM and a vacuum, 10 runs (38 atoms): 881 to 1,414 s each on 16 vCPUs (AMD EPYC, Intel Xeon).", "search by a learned potential (OrbMol-v2) plus a model of solvation, 3 runs (11 to 28 atoms): 60 to 164 s each on 16 vCPUs (AMD EPYC).", "relaxation of the lowest candidates by B3LYP-D4 in C-PCM water, in PySCF, 2 runs (27 to 28 atoms): 78 to 476 s each on 16 vCPUs (AMD EPYC).", "relaxation of the lowest candidates by B3LYP-D4 in C-PCM water, in PySCF, 3 runs (2 to 11 atoms): 16 to 142 s each on 4 vCPUs (AMD EPYC, Intel Xeon).", "vibrations by B3LYP-D4 in C-PCM water, in PySCF, 3 runs (2 to 11 atoms): 7 to 135 s each on 4 vCPUs (AMD EPYC).", "search by a learned potential (OrbMol-v2) plus a model of solvation, 2 runs (2 to 3 atoms): 9 to 51 s each on 4 vCPUs (AMD EPYC).", "def2-TZVPD single points in PySCF, in four functionals in SMD water, and in ωB97M-V also in C-PCM and a vacuum, 2 runs (27 to 28 atoms): 598 to 723 s each on 8 vCPUs (AMD EPYC, Intel Xeon).", "def2-TZVPD single points in PySCF, in four functionals in SMD water, and in ωB97M-V also in C-PCM and a vacuum, 3 runs (2 to 11 atoms): 9 to 129 s each on 4 vCPUs (AMD EPYC)."]}